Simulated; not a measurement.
{"formula": "TiH2Br3", "space_group": "P6_3/mmc", "property": "band gap", "method": {"name": "HSE06, without phonons or spin–orbit coupling", "program": "dft", "known_error": "In our tests on 44 magnetic insulators of 3d metals, HSE06 missed the measured gap, mostly an edge of absorption, by 0.7 eV on average, and was usually too wide."}, "notes": ["Whether the gap is direct is judged in the zone of the magnetic cell, which is twice as large as the crystal's primitive cell and folds its bands.", "HSE06 can hold up moments and open a false gap in a compound that is really a metal, as many with one d electron or a mixed valence are.", "The remaining notes are on the crystal's structure and ground state.", "r²SCAN+U+rVV10 can choose the wrong magnetic order, or give one to a crystal that really has none.", "A U can give moments to a compound with one d electron that really has none, as it does the metal SrVO₃, and VO₂, whose ions really pair."], "caution": "The crystal's structure or ground state is in some doubt; see the notes after the results.", "structure": {"cell": {"a": 7.391, "c": 6.165}, "sites": [["Ti", "2a", 0, 0, 0], ["H", "4f", "1/3", "2/3", 0.1896], ["Br", "6h", 0.8381, 0.6762, 0.25]], "relaxed_in": "r²SCAN+U+rVV10 (U = 1.4 eV on Ti)", "starting_structure": "a calculated one from the Alexandria database"}, "values": {"band_gap_eV": 2.4, "gap_type": "direct", "least_direct_gap_eV": 2.4, "sizes_of_the_largest_moments_within_atomic_spheres_μB": {"Ti": 0.78}}, "ground_state": {"method": "r²SCAN+U+rVV10", "program": "dft", "energy_above_hull_meV_per_atom": 26, "band_gap_eV": 1.54, "magnetic_order": "antiferromagnetic", "kind_of_order_is_decided_in_this_method": false}, "notes_on_the_results": {"notes": ["The remaining notes are on the crystal's structure and ground state.", "The magnetic order is undecided, since the states that were compared may fill their orbitals differently."]}, "run_times": {"this_property": ["HSE06 single point with band energies (24 atoms, 18 k-points, bands at 6 k-points, spin-polarised): 66 s on 32 vCPUs (Intel Xeon)."]}}